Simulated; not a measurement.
{"formula": "Ti4MnIn3", "space_group": "P4/mmm", "property": "magnetic ground state among collinear orders", "method": {"name": "r²SCAN", "program": "dft", "known_error": "On metals of V to Ni other than oxides and halides in our tests, it told rightly whether a magnet has a net moment or is an antiferromagnet in 82 of 96, made strong magnets' net moments 14% too large on average, and gave moments to 13 of 22 that have no magnetic order. Its competing phases and elements may have used any of our builds. Put on one zero, their energies agreed within 0.13 meV per atom in nine of ten, but about one magnetic run in fifty ended in another state."}, "notes": ["The moments are spins alone, and a site's is that within a sphere whose radius is about 0.4 of its atom's shortest bond.", "A label such as Ti1 counts that element's sites, in the structure's order.", "Plain r²SCAN's moments in the antiferromagnetic metals that we tested were about right where the measured ones are large, but 1 to 2 μB too high where those are about 2 μB or less. Plain r²SCAN also gives moments, small or large, to many metals that have no magnetic order."], "caution": "Some of these results are doubtful; see the notes after them.", "values": {"magnetic_order": "antiferromagnetic", "kind_of_order_is_decided_in_this_method": true, "net_moment_μB_per_formula_unit": 0.0, "site_moments_μB": {"Ti1": [0.46, -0.46], "Ti2": [0.03, -0.03], "Mn": [0.91, -0.91]}, "list_of_orders": [{"order": "the ground state's order (spins opposed in all of the Mn–Ti1 pairs at 2.55 Å)", "energy_meV_per_magnetic_atom": 0}, {"order": "the ground state's order (spins opposed in all of the Mn–Ti1 pairs at 2.55 Å) with other moments on Ti and Mn", "energy_meV_per_magnetic_atom": 0.2}, {"order": "spins opposed in all of the Ti2–Ti2 pairs at 3.02 Å (no moment on Mn)", "energy_meV_per_magnetic_atom": 10.2}]}, "structure": {"cell": {"a": 3.017, "c": 15.477}, "sites": [["Ti", "2g", 0, 0, 0.0907], ["Ti", "2g", 0, 0, 0.3635], ["Mn", "1c", 0.5, 0.5, 0], ["In", "1d", 0.5, 0.5, 0.5], ["In", "2h", 0.5, 0.5, 0.2303]], "relaxed_in": "r²SCAN", "starting_structure": "a calculated one from the Alexandria database"}, "ground_state": {"method": "r²SCAN", "program": "dft", "energy_above_hull_meV_per_atom": 49}, "notes_on_the_results": {"notes": ["By their coarse meshes of k-points, the list's energies can be several meV off.", "Spins are opposed in all of the Mn–Ti1 pairs at 2.55 Å and in none of the Ti1–Ti1 pairs at 2.81 Å. The spins form alternating (001) layers, 1.4 to 12.7 Å apart.", "This is the lowest state found from 19 collinear starts. The list's distances and energies, per magnetic atom, are from rougher runs with fewer k-points, on the structure relaxed from parallel spins. With the two compared states relaxed and with the full k-points, this state lies 0.5 meV per magnetic atom below the state that parallel spins led to. Some spins of a parallel start turned over by themselves, so there is no relaxed parallel state to compare with. The list leaves out the state without moments, which lies at +11.2. The atoms that count as magnetic here are half of the Ti and all of the Mn."]}}